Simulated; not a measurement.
{"formula": "La2InSn", "space_group": "Amm2", "property": "magnetic moments under pressure", "method": {"name": "r²SCAN, from cells of slightly less and more volume with the shape and atoms relaxed, at 0 K", "program": "dft", "known_error": "In our tests of r²SCAN on three strongly magnetic metals, the net moment's fall with pressure was within 12% of the measured one in two of them, but three times too small in YFe₂, and in 29 crystals whose d ln m/d ln V was 1 or more, another meta-GGA found no magnetic order in half, and typically differed by a factor of two in the rest."}, "notes": ["The values leave out spin–orbit coupling.", "The remaining notes are on the crystal's structure and ground state.", "r²SCAN can give a metal moments that are too large, or that the real one lacks, and can choose the wrong order."], "values": {"log_moment_slope_with_log_volume": 0.12, "hydrostatic_bulk_modulus_GPa": 54.3}, "structure": {"cell": {"a": 4.515, "b": 4.8, "c": 12.073}, "sites": [["La", "2a", 0, 0, 0], ["La", "2b", 0.5, 0, 0.279], ["In", "2a", 0, 0, 0.7191], ["Sn", "2b", 0.5, 0, 0.561]], "relaxed_in": "r²SCAN", "starting_structure": "a calculated one from the Alexandria database"}, "ground_state": {"method": "r²SCAN", "program": "dft", "energy_above_hull_meV_per_atom": 9, "magnetic_order": "ferromagnetic", "kind_of_order_is_decided_in_this_method": false}, "notes_on_the_results": {"notes": ["With 2% less and more volume (steps of 0.02 in ln V), and the shape and atoms relaxed, in the same magnetic order, the pressure changes by +1.13 and −1.04 GPa, which is a bulk modulus of 54.3 GPa. Each 1% of volume changes a by 0.32%, b by 0.37% and c by 0.31%.", "The integral of the spin density's size, which is 0.28 μB per atom, changes by −0.22% when squeezed and by +0.24% when stretched, so d ln m/d ln V is 0.12. The net moment changes by 0.000 and +0.001 μB per formula unit."]}, "run_times": {"this_property": ["r²SCAN relaxation in a fixed cell, 6 runs (4 atoms, 1,600 k-points, spin-polarised): from 36 s (1 step) to 78 s (4 steps) on 16 vCPUs (AMD EPYC), summing to 5.5 min."]}}